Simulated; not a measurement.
{"formula": "LaNi2Ir", "space_group": "R3m", "property": "orbital make-up of the electronic states", "method": {"name": "r²SCAN, with Löwdin's projections of the states", "program": "our DFT code", "known_error": "In our tests on 61 crystals, our DFT code and VASP agreed within 0.05 eV on a centre and 1 point on a share nine times in ten, but another choice of orbitals often changes a share by 10 to 60% of itself, and typically moves a centre by 0.1 eV, or by 0.3 for an early metal's d and 0.7 for a metal's p."}, "notes": ["Our DFT code projects the states on free atoms' orbitals, made orthogonal by Löwdin's method, and our own script averages over energy, so counts and shares are approximate.", "A shell's centre is the mean energy of the middle 80% of its filled states, over all its element's atoms, and its marks are the means around their 10% and 90% points. Its count includes its share of the bonds, so a formally empty shell has one too.", "Energies are from the Fermi level, and states are counted down to −12 eV, or −17 for La 5d. A shell may have gaps between its marks, so its centre is a mean and needn't be a level. Weight in a distant band can pull a mark far out, and the centre too.", "Densities of states are of both spins, and are converged to about 5%, except beside narrow peaks and in dips. Those at the Fermi level are averaged over about 0.1 eV, so beside a steep edge they take in its tail.", "The rest of the states lies in shells that aren't named, such as most elements' outer s, or in no orbital, as between the atoms. Most metals' empty p shells aren't projected on, so their neighbours' counts and shares take in part of that weight.", "The d shell of La is wide enough to take in part of the neighbours' states, so its weight in the filled states and at the Fermi level can be too high.", "The f shell of La is empty in the free atom, so its count is mixed in from other states, and its weight in the filled states and at the Fermi level depends much on the projection.", "These states are calculated without spin–orbit coupling, which would split Ir 5d."], "structure": {"cell": {"a": 4.234, "c": 14.585}, "sites": [["La", "3a", 0, 0, 0], ["Ni", "3a", 0, 0, 0.1814], ["Ni", "3a", 0, 0, 0.4886], ["Ir", "3a", 0, 0, 0.8132]], "relaxed_in": "r²SCAN", "starting_structure": "a calculated one from the Alexandria database"}, "values": {"filled_shells": {"La 5d": {"electrons_per_atom": 2.1, "centre_eV": -2.9, "lower_mark_eV": -5.2, "upper_mark_eV": -1.0}, "La 4f": {"electrons_per_atom": 0.2, "centre_eV": -2.09, "lower_mark_eV": -4.0, "upper_mark_eV": -0.7}, "Ni 3d": {"electrons_per_atom": 8.8, "centre_eV": -1.88, "lower_mark_eV": -3.9, "upper_mark_eV": -0.7}, "Ir 5d": {"electrons_per_atom": 8.0, "centre_eV": -3.24, "lower_mark_eV": -4.9, "upper_mark_eV": -0.8}}, "states_at_the_fermi_level_per_eV_per_atom": 0.65, "mean_states_per_eV_per_atom_in_ranges_from_the_fermi_level": {"−1.5 to 0 eV": 1.51, "−0.3 to 0 eV": 0.49, "0 to 0.3 eV": 0.72, "0 to 1.5 eV": 0.78}, "shares_at_the_fermi_level_percent": {"Ni 3d": 42, "Ir 5d": 25, "La 5d": 18, "La 4f": 2, "the rest": 13}, "states_at_the_fermi_level_per_eV_per_atom_of_its_element": {"La 5d": 0.48, "La 4f": 0.043, "Ni 3d": 0.55, "Ir 5d": 0.65}}, "ground_state": {"method": "r²SCAN", "program": "our DFT code", "energy_above_hull_meV_per_atom": 80, "magnetic_order": "none"}, "notes_on_the_results": {"notes": ["Within 1.5 eV of the Fermi level the density of states, per eV and atom and averaged over about 0.1 eV, is highest (2.50) at the lower end of that range. Within 1.5 eV of the Fermi level it is lowest (0.44) at −0.20 eV."]}, "run_times": {"this_property": ["Our DFT code, r²SCAN single point with density of states (4 atoms, 10×10×10 k-mesh, 18×18×18 k-mesh for the density of states): 2.1 min on 4 vCPUs (Intel Xeon)."]}}